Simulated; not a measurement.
{"formula": "Zr2Ni", "space_group": "I4/mcm", "property": "the elastic constants, and the bulk, shear and Young's moduli, in a hybrid", "method": {"name": "small strains in a hybrid, starting from the crystal as relaxed in PBE0", "program": "dft", "run_in": "PBE0", "as_run": ["The DFT code strained the relaxed crystal in PBE0. Its stresses are corrected for a coarse k-mesh by runs of r²SCAN. r²SCAN has next to no gap there, so that correction is rough. With unscreened exchange a metal's shear constants may be further off."], "by_quantity": ["elastic constant C₁₁, elastic constant C₁₂, elastic constant C₁₃, elastic constant C₃₃, elastic constant C₄₄, elastic constant C₆₆: PBE0; from a calculation that gave no moduli"], "in_general": "The crystal is strained slightly along each independent direction, in the hybrid that relaxed it and its own magnetic order. Each cell's atoms are relaxed on a coarse k-mesh, and r²SCAN's change of stress on a fine one corrects for that, except in a magnetic or correlated insulator, or where a strain nearly closes r²SCAN's gap. The moduli are Hill's means at 0 K. The DFT code relaxes the crystal and each strained cell's atoms, and gives the stresses. Our own scripts combine them and fit the constants."}, "caution": "Some of these results are doubtful; see the notes after them.", "structure": {"cell": {"a": 6.433, "c": 5.293}, "sites": [["Zr", "8h", 0.1642, 0.6642, 0], ["Ni", "4a", 0, 0, 0.25]], "relaxed_in": "PBE0", "starting_structure": "a measured one from the Crystallography Open Database"}, "values": {"bulk_modulus_in_GPa": null, "shear_modulus_in_GPa": null, "Young's_modulus_in_GPa": null}, "notes_on_the_results": {"notes": ["The DFT code strained the relaxed crystal in PBE0. Its stresses are corrected for a coarse k-mesh by runs of r²SCAN. r²SCAN has next to no gap there, so that correction is rough. With unscreened exchange a metal's shear constants may be further off.", "Elastic constants in GPa (atoms relaxed under strains of about 2%, x along a and y in the plane of a and b): C₁₁ = 156, C₁₂ = 167, C₁₃ = 77.6, C₃₃ = 163, C₄₄ = 18.5, C₆₆ = 4.8.", "The crystal is mechanically unstable, and has no moduli: a strain in the proportions ε₁ = 1, ε₂ = −1 lowers its energy.", "With 216 k-points on the coarse mesh in place of 125, it isn't clearly stable either."], "on_the_method": {"caveats": ["The crystal is mechanically unstable, and has no moduli: a strain in the proportions ε₁ = 1, ε₂ = −1 lowers its energy.", "With 216 k-points on the coarse mesh in place of 125, it isn't clearly stable either."]}}, "run_times": {"this_calculation": ["r²SCAN relaxation in a fixed cell for the elastic constants, 5 runs (6 atoms, 13×13×13 k-mesh): from 33 s (4 steps) to 69 s (5 steps) on 16 vCPUs, summing to 4.3 min.", "PBE0 relaxation in a fixed cell for the elastic constants, 4 runs (6 atoms, 5×5×5 k-mesh): from 51 s (3 steps) to 2.6 min (5 steps) on 16 vCPUs (AMD EPYC), summing to 8.0 min.", "r²SCAN single point for the elastic constants, 8 runs (6 atoms): from 4 s (5×5×5 k-mesh) to 14 s (6×6×6 k-mesh) on 4 vCPUs, summing to 65 s.", "r²SCAN single point for the elastic constants, 4 runs (6 atoms, 13×13×13 k-mesh): 8 to 16 s each on 16 vCPUs (AMD EPYC), summing to 46 s.", "PBE0 single point for the elastic constants, 4 runs (6 atoms, 6×6×6 k-mesh): 96 s to 2.2 min each on 16 vCPUs, summing to 7.4 min.", "Together these used 5.5 vCPU-hours."]}}